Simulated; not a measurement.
{"formula": "HgBeTe2", "space_group": "Cm", "property": "dielectric response", "method": {"name": "r²SCAN perturbation theory for the field, and r²SCAN+rVV10 finite displacements for the vibrations, at 0 K", "program": "dft", "known_error": "In our tests against measurements, in r²SCAN, electronic permittivities of main-group and closed-shell compounds were typically 4% too high (65 crystals), and static ones under 20 were 4% off (85, mostly measured at room temperature)."}, "notes": ["In our tests on crystals that have gaps under 1.5 eV and no Pb or Bi, the electronic permittivity was up to 40% off.", "The indices and the reflectance, at normal incidence, hold well below the gap and above the vibrations, and the polarisability is by Clausius and Mossotti's relation. A single permittivity is a mean over directions, and the single index and the reflectance follow from the mean electronic permittivity. The principal indices are listed lowest first, and the birefringence is their spread.", "Tensors have x along a and y in the plane of a and b, and a Born tensor is that of the atom at its site's listed position, with a row for each direction of the field. An element's sites are numbered in the structure's order.", "The listed frequencies are harmonic, at Γ and transverse, with each degenerate set given once. Stability away from Γ wasn't calculated.", "The static permittivity is for a cell that keeps its shape, so it leaves out any part from a piezoelectric strain.", "The values leave out spin–orbit coupling.", "The remaining notes are on the crystal's structure and ground state.", "Without spin–orbit coupling, a narrow gap in r²SCAN+rVV10 of a compound of Sb, Te, Hg or Tl can be too wide as well as too narrow.", "With spin–orbit coupling a gap in r²SCAN+rVV10 is usually too narrow, so it needn't be nearer the real one than the gap without."], "caution": "Some of these results are doubtful; see the notes after them.", "values": {"static_permittivity": 14.5, "electronic_permittivity": 9.54, "ionic_permittivity": 4.95, "refractive_index": 3.09, "principal_refractive_indices": [3.013, 3.068, 3.181], "birefringence": 0.168, "reflectance_below_the_gap": 0.261, "electronic_polarisability_Å3_per_formula_unit": 19.7, "static_permittivity_tensor": [[13.9, 0, -0.6], [0, 15.8, 0], [-0.6, 0, 13.8]], "electronic_permittivity_tensor": [[9.11, 0, -0.17], [0, 9.41, 0], [-0.17, 0, 10.1]], "born_charges_e": [{"site": "Hg1", "mean": 2.63, "tensor": [[2.54, 0, 0.23], [0, 2.59, 0], [-0.21, 0, 2.75]]}, {"site": "Hg2", "mean": 2.64, "tensor": [[2.58, 0, -0.27], [0, 2.58, 0], [0.25, 0, 2.76]]}, {"site": "Be1", "mean": 1.59, "tensor": [[1.67, 0, -0.38], [0, 1.45, 0], [0.03, 0, 1.64]]}, {"site": "Be2", "mean": 1.58, "tensor": [[1.55, 0, 0.27], [0, 1.76, 0], [-0.28, 0, 1.43]]}, {"site": "Te1", "mean": -2.01, "tensor": [[-1.87, 0, -0.01], [0, -2.16, 0], [-0.17, 0, -2.01]]}, {"site": "Te2", "mean": -2.27, "tensor": [[-2.05, 0, 0.12], [0, -2.07, 0], [0.3, 0, -2.69]]}, {"site": "Te3", "mean": -2.21, "tensor": [[-2.36, 0, 0.17], [0, -2.12, 0], [0.05, 0, -2.16]]}, {"site": "Te4", "mean": -1.94, "tensor": [[-2.07, 0, -0.13], [0, -2.03, 0], [0.04, 0, -1.73]]}], "infrared_active_frequencies_cm-1": [19, 32, 40, 50, 64, 70, 103, 122, 124, 127, 131, 139, 143, 145, 152, 364, 389, 418, 432, 442, 455], "permittivity_that_each_adds": [0.01, 0.12, 1.35, 0.24, 0.89, 0.0, 0.56, 0.08, 0.39, 0.03, 0.05, 0.16, 0.11, 0.11, 0.01, 0.08, 0.26, 0.09, 0.18, 0.19, 0.05], "other_optical_frequencies_cm-1": [], "highest_polar_longitudinal_frequency_cm-1": 461}, "structure": {"cell": {"a": 14.12, "b": 4.239, "c": 7.535, "beta": 98.85}, "sites": [["Hg", "2a", 0, 0, 0], ["Hg", "2a", 0.2409, 0, 0.722], ["Be", "2a", 0.4896, 0, 0.47], ["Be", "2a", 0.7483, 0, 0.2392], ["Te", "2a", 0.2015, 0, 0.0754], ["Te", "2a", 0.4415, 0, 0.7651], ["Te", "2a", 0.6643, 0, 0.5006], ["Te", "2a", 0.9237, 0, 0.3214]], "relaxed_in": "r²SCAN+rVV10", "starting_structure": "a calculated one from the Alexandria database"}, "ground_state": {"method": "r²SCAN+rVV10", "program": "dft", "energy_above_hull_meV_per_atom": 35, "magnetic_order": "none"}, "notes_on_the_results": {"notes": ["The least direct gap is only 1.14 eV in r²SCAN+rVV10, whose gaps are usually too narrow, so the electronic permittivity and the figures that grow with it may be too large. In our tests r²SCAN's ε∞ was 7% above measurement in GaAs, but 29% in Cu₂O, whose band edge has d states.", "Of the 4.95 that the ions add to the mean permittivity, 1.35 comes from the vibration at 40 cm⁻¹ (kinetic energy 61% Te and 35% Hg), 0.89 from that at 64 cm⁻¹ (60% Te and 36% Hg) and 0.56 from that at 103 cm⁻¹ (52% Te and 47% Hg). The lowest vibration that adds 0.1 or more is at 32 cm⁻¹ (64% Hg and 35% Te), and adds 0.12. The polar vibrations' mean frequency, weighted by what each adds and taken over inverse squares, is 60 cm⁻¹.", "The lowest optical vibration's kinetic energy is 75% Hg and 25% Te, and the highest one's 99% Be.", "The lowest frequency is too near zero to tell whether the crystal would distort, since for such a vibration a real one under 20 cm⁻¹ can't be told from an imaginary one."]}, "run_times": {"this_property": ["r²SCAN+rVV10 finite-difference Γ-point phonons with their ground state (8 atoms, 108 k-points): 3.4 min on 16 vCPUs (Intel Xeon).", "r²SCAN DFPT permittivity and Born charges with their ground state (8 atoms, 108 k-points, 288-point k-mesh for the density and further k-points of its own for the field's response): 2.4 min on 16 vCPUs (Intel Xeon).", "Together these used 94 vCPU-minutes."]}}